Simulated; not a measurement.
{"formula": "Cs2MnI6", "space_group": "Fm-3m", "property": "magnetic ordering temperature, exchange couplings and magnons", "method": {"name": "r²SCAN linear response, with a classical Monte Carlo", "program": "The DFT code and UppASD 6.0.2"}, "notes": ["These values belong to the calculated collinear order, which may well not be the real one, and another order would have others.", "The spins are turned slightly, with all the electrons free to relax, and the energy is mapped on E = −Σ J e·e over pairs of unit vectors, so a positive J favours parallel spins.", "The response leaves out the U with which the crystal was relaxed.", "The Curie–Weiss temperature is much rougher than an ordering temperature, and can have the wrong sign where couplings compete.", "A coupling's neighbours are the number of such pairs that an atom of its first site has, on average.", "The values leave out spin–orbit coupling.", "The remaining notes are on the crystal's structure and ground state.", "r²SCAN+U+rVV10 can choose the wrong magnetic order, or give one to a crystal that really has none."], "caution": "Some of these results are doubtful; see the notes after them.", "values": {"curie_temperature_K": 132, "mean_field_temperature_K": 161, "curie_weiss_temperature_K": 161, "model_keeps_the_order": true, "magnon_bandwidth_meV": 33, "spin_wave_stiffness_meV_Å2": 314, "exchange_stiffness_pJ_per_m": 1.1, "mean_spins_with_what_they_induce_μB": {"Mn": 3.13}, "chief_couplings": [{"pair": "Mn–Mn", "distance_Å": 8.01, "neighbours": 12, "J_meV": 3.11}, {"pair": "Mn–Mn", "distance_Å": 11.32, "neighbours": 6, "J_meV": 0.61}, {"pair": "Mn–Mn", "distance_Å": 13.87, "neighbours": 24, "J_meV": 0.07}]}, "structure": {"cell": {"a": 11.323}, "sites": [["Cs", "8c", 0.25, 0.25, 0.25], ["Mn", "4a", 0, 0, 0], ["I", "24e", 0.245, 0, 0]], "relaxed_in": "r²SCAN+U+rVV10 (U = 1.7 eV on Mn)", "starting_structure": "a calculated one from the Alexandria database"}, "ground_state": {"method": "r²SCAN+U+rVV10", "program": "dft", "energy_above_hull_meV_per_atom": 72, "magnetic_order": "ferromagnetic", "kind_of_order_is_decided_in_this_method": false}, "notes_on_the_results": {"notes": ["An oxide or a halide without a gap is often a false metal, whose couplings can be far from the real crystal's.", "In this calculation it is a metal. The moment on I (0.12 μB) counts as induced, and not as a spin. Induced moments are by Hirshfeld's partitioning.", "All of one atom's couplings add up to: Mn +41.7 meV. The model fades them out between 12 and 24 Å, and each sum is of the faded ones, though the chief couplings are given whole.", "In the model this order is stable against every small turn, so no spiral, canting or other order lies lower.", "The magnons are from linear spin-wave theory without anisotropy. The higher magnons would be broadened by the electrons' spin flips.", "The response is on a k-mesh of 216 points, with a smearing of 0.1 eV.", "A metal's distant couplings converge slowly. In our test on 142 metals of up to 16 atoms, by the force theorem, a k-mesh 1.5 times as fine, with the couplings faded out by 36 Å, changed the mean-field temperature by a median 1%. It changed those stiffnesses and magnon speeds that we would give as values by a median 3%, and one in ten by over 14%, and it reversed the order's stability against small turns in 9 of the metals.", "The remaining notes are on the crystal's structure and ground state.", "The magnetic order is undecided, since the orders that were compared may have ended in different structures or states.", "The crystal comes out as a metal with its U, which suits insulators: a U favours moments, and an order of charges or orbitals that would open a gap can be missed."]}, "run_times": {"this_property": ["r²SCAN single point (9 atoms, 4×4×4 k-mesh, spin-polarised, light settings): 18 s on 4 vCPUs (Intel Xeon).", "r²SCAN single point with exchange couplings (9 atoms, 6×6×6 k-mesh, spin-polarised): 11 min on 4 vCPUs (Intel Xeon).", "UppASD, classical Heisenberg Monte Carlo temperature scan with the model's ground state and spin waves (1 spin and 70 couplings per cell, supercells of some thousands of spins): 1.9 min on 2 vCPUs (AMD EPYC).", "Together these used 47 vCPU-minutes."]}}